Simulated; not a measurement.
{"formula": "Cu2AsS4", "space_group": "I-42m", "property": "optical response and colour of a metal", "method": {"name": "r²SCAN", "program": "dft", "known_error": "In our tests on 21 metals, its reflectance near 633 nm missed the measured one by 4 percentage points in the median, but by 19 to 28 in copper, TiN and AuAl₂, and in an earlier test by 38 in VN."}, "notes": ["The spectrum is that of independent particles, without local fields or spin–orbit coupling. The free electrons' damping isn't calculated, but taken as 0.1 eV. The transitions between bands are smeared by 0.1 eV, and their lifetimes, which would smooth peaks and dips, are left out.", "A reflectance is a flat surface's at normal incidence, and the colour is that of its mirror reflection in daylight. They and ε are means over polarisations. The film is free-standing and has that mean ε, and the sunlight is AM1.5G. The sphere is far smaller than the wavelength, and a value for a range is a mean over photon energy. The dip is the lowest clear local minimum from 390 to 750 nm, and its place is only rough.", "r²SCAN puts the filled d bands of Cu too high, so any transitions from them begin too low, in a true metal by some tenths of an eV. These are the figures of the magnetic order that is given, and can change much with that order. The plasma energy and colour can be far off if the moments are false.", "The lowest plasmon is taken as the first energy at which ε₁ rises through zero with an ε₂ under 2, or under 5 if that zero is sharp. The strongest peak of energy loss can lie far higher. Over 8 eV ε₁ often grazes zero, so the plasmon can be many eV wide, and another zero could have counted. Its energy hasn't been tested against measurement."], "caution": "The crystal's structure or ground state is in some doubt; see the notes after the results.", "values": {"unscreened_plasma_energy_of_free_electrons_eV": 2.38, "least_unscreened_plasma_energy_over_polarisations_eV": 2.29, "polarisation_of_plasmon_and_onset": "none, as they are those of the mean ε", "lowest_plasmon_eV": 19.33, "interband_onset_eV": null, "reflectance_percent": {"450 nm": 24, "550 nm": 17, "633 nm": 27, "650 nm": 27}, "permittivity_at_633_nm": {"ε1": 5.5, "ε2": 5.8}, "dip_in_reflectance": {"wavelength_nm": 530, "reflectance_percent": 16}, "interband_ε2": {"0.5 eV": 14, "0.75 eV": 4.9, "1 eV": 3.7, "1.25 eV": 1.7, "1.5 eV": 1.1, "2 eV": 5.6, "3 eV": 3.8, "5 eV": 5.1}, "colour_CIELAB": {"L*": 51, "a*": 14, "b*": -6, "C*": 15}, "sunlight_absorbed_by_an_opaque_piece_percent": 72, "daylight_through_a_10_nm_film_percent": 69, "width_of_hyperbolic_range_eV": 0.0, "absorption_of_a_small_sphere_in_water_um2_per_um3": {"400 to 700 nm": 8.8, "700 to 1350 nm": 11}, "mean_interband_ε2_from_800_to_2500_nm": 3.9}, "structure": {"cell": {"a": 5.344, "c": 9.795}, "sites": [["Cu", "4d", 0, 0.5, 0.25], ["As", "2a", 0, 0, 0], ["S", "8i", 0.245, 0.245, 0.1229]], "relaxed_in": "r²SCAN", "starting_structure": "a calculated one from the Alexandria database"}, "ground_state": {"method": "r²SCAN", "program": "dft", "energy_above_hull_meV_per_atom": 73, "magnetic_order": "ferromagnetic", "kind_of_order_is_decided_in_this_method": false}, "notes_on_the_results": {"notes": ["The free electrons' plasma energy is 2.38 eV (2.4 across c and 2.3 along c). The mean ε₁ first rises through zero at 1.18 eV, but with an ε₂ of 2.4 that is too damped to count as a plasmon. With such a loss a zero counts only if its width is under a fifth of its energy, and this one's width is 0.35 eV. The lowest zero that is sharp, or has little loss, is the plasmon at 19.33 eV.", "Up to 8 eV, the mean ε₂ of the transitions between bands has local peaks of 5.8 at 2.0 eV, 8.2 at 4.2 eV, 6.7 at 5.7 eV and 8.1 at 7.2 eV. It is already over 1 at 0.3 eV, the lowest energy that is looked at, so no onset is given. A clear window, in which it stays under 1 just above the plasmon, is looked for only where the plasmon lies under 5 eV.", "Between 0.5 and 5 eV, a small sphere of it in water absorbs with its most prominent peak at 1.08 eV, where its cross-section for each volume is 28 μm² per μm³ and ε is −2.5 + 3.0i for the polarisation that absorbs most. By 5 eV that cross-section has risen further, to 41. The sphere's plasmon needs ε₁ near −3.5 and a small ε₂.", "From 7.77 eV to 8 eV, the highest that is looked at, ε₁ is negative for one polarisation and positive for another, and that is the widest of several such stretches. But to count as hyperbolic it has to be larger in size than ε₂ in both, and no such range is 0.05 eV wide. Within that stretch it comes nearest at 7.88 eV, where ε is −0.36 + 6.5i across c and 0.28 + 5.0i along c.", "The remaining notes are on the crystal's structure and ground state.", "The magnetic order is undecided, since the lowest states are too close to rank with confidence. DFT often gives a metal weak moments that the real one lacks, so this one's may not be real."]}, "run_times": {"this_property": ["r²SCAN single point with independent-particle optics (7 atoms, 9×9×9 k-mesh, 80 bands, k·p interpolation between the k-points, spin-polarised): 2.8 min on 4 vCPUs (AMD EPYC)."]}}